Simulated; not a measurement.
{"formula": "Ca3SnI8", "space_group": "R-3m", "property": "electric field gradients and quadrupole couplings", "method": {"name": "r²SCAN+rVV10", "program": "dft", "known_error": "In our tests on 74 crystals, 83 quadrupole couplings of various elements lay typically 10% from the measured ones, and within 25% four times in five, though small ones can be far off."}, "notes": ["The gradients are for atoms at rest. Vzz is the tensor's principal value of largest size. A coupling is the size of eQVzz/h, for the isotope's tabulated quadrupole moment Q (Stone, IAEA, INDC(NDS)-0833, 2021). A site's number counts its element's sites in the structure's order.", "Spin–orbit coupling is left out, which can move the gradients at and beside Sn and I. In our tests it moved some heavy elements' by next to nothing, and Bi's in Bi₂Se₃ by over half.", "The remaining notes are on the crystal's structure and ground state.", "The gap of a halide in r²SCAN+rVV10 is typically 25 to 35% too narrow, by our tests."], "values": {"sites": {"Ca": {"Vzz_1e21_V_per_m2": 0.19, "asymmetry": 0.56, "isotope": "43Ca", "quadrupole_coupling_size_MHz": 0.188, "highest_NQR_line_MHz": 0.039}, "Sn": {"Vzz_1e21_V_per_m2": 0.34, "asymmetry": 0.0}, "I1": {"Vzz_1e21_V_per_m2": -2.38, "asymmetry": 0.0, "Vzz_axis": "along c", "isotope": "127I", "quadrupole_coupling_size_MHz": 39.6, "highest_NQR_line_MHz": 11.9}, "I2": {"Vzz_1e21_V_per_m2": 12.0, "asymmetry": 0.2, "Vzz_axis": "towards a neighbouring Sn", "isotope": "127I", "quadrupole_coupling_size_MHz": 200, "highest_NQR_line_MHz": 59.6}}}, "structure": {"cell": {"a": 8.972, "c": 20.99}, "sites": [["Ca", "9d", 0.5, 0, 0.5], ["Sn", "3b", 0, 0, 0.5], ["I", "6c", 0, 0, 0.2508], ["I", "18h", 0.1644, 0.8356, 0.0817]], "relaxed_in": "r²SCAN+rVV10", "starting_structure": "a calculated one from the Alexandria database"}, "ground_state": {"method": "r²SCAN+rVV10", "program": "dft", "energy_above_hull_meV_per_atom": 2, "magnetic_order": "none"}, "notes_on_the_results": {"notes": ["By Löwdin's projections, I1's p orbital along the axis of Vzz holds 1.82 electrons, and the two across it 1.81 each on average; I2's p orbital along the axis of Vzz holds 1.71 electrons, and the two across it 1.83 each on average. These counts move charge from anions to cations, so they compare only between sites with like neighbours, and to about 0.03 electron. In our tests an imbalance of under 0.2 electron followed the gradient poorly.", "The remaining notes are on the crystal's structure and ground state.", "The crystal's relaxation began in space group C2/m with 12 atoms in the primitive cell, and ended within 0.03 Å of the higher symmetry of space group R-3m."]}, "run_times": {"this_property": ["r²SCAN+rVV10 single point with electric field gradients (12 atoms, 96 k-points): 8 s on 16 vCPUs (AMD EPYC).", "r²SCAN+rVV10 single point (12 atoms, 96 k-points): 13 s on 16 vCPUs (AMD EPYC).", "Together these used 5.6 vCPU-minutes."]}}